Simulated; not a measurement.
{"formula": "Y2Sc", "space_group": "I4/mmm", "property": "Bader charges", "method": {"name": "r²SCAN, with Bader's analysis of an all-electron density by linearised augmented plane waves (LAPW), on the structure that was relaxed by PAW", "program": "The DFT code, after a first analysis in the DFT code", "known_error": "LAPW is used since a first analysis by PAW showed a very flat density between the atoms. There a small change of the density can create, remove or multiply the electrons outside the atoms, and the DFT code warns that even a small error or strain can change an atom's charge by over 1 e. We give no figure for LAPW's own error, and these values are for one functional, one volume and one k-mesh, and for its default basis. A larger basis can still change or remove a faint maximum."}, "notes": ["A Bader charge is not an oxidation state: in a salt it's usually smaller, and in an alloy it also counts how the atoms share the space.", "Our own script averages the atoms' charges, and gives any maximum of the density on a bond between two like atoms of a non-metal or metalloid to those atoms.", "Electrons between the atoms, as in an electride, count as an atom's unless the density has a maximum there.", "The remaining notes are on the crystal's structure and ground state.", "r²SCAN can give a metal moments that are too large, or that the real one lacks, and can choose the wrong order."], "structure": {"cell": {"a": 3.634, "c": 13.971}, "sites": [["Y", "4e", 0, 0, 0.3365], ["Sc", "2a", 0, 0, 0]], "relaxed_in": "r²SCAN", "starting_structure": "a calculated one from the Alexandria database"}, "values": {"mean_charges_e": {"Y": 0.4, "Sc": -0.64}, "mean_basin_volumes_Å3": {"Y": 28.3, "Sc": 34.1}, "electrons_outside_the_atoms_per_formula_unit": 0.17}, "ground_state": {"method": "r²SCAN", "program": "dft", "energy_above_hull_meV_per_atom": 74, "magnetic_order": "ferromagnetic"}, "notes_on_the_results": {"notes": ["The density has maxima away from the nuclei, whose 0.17 electrons per formula unit belong to no atom.", "Those maxima are faint: on the way to a nearby nucleus the density falls by at most 0.62%. The charges of a formula unit's atoms add up to the electrons outside the atoms, and so depend on them too.", "No other run in this record confirms LAPW's figures.", "The LAPW run was spin-polarised, and its cell of 3 atoms ended with an absolute magnetisation of 2.54 μB, for the first analysis's 2.53.", "The remaining notes are on the crystal's structure and ground state.", "Another structure of this formula, one from Alexandria in space group C2/m, lies 41 meV per atom below the crystal."]}, "run_times": {"this_property": ["r²SCAN single point with Bader charges (3 atoms, 2,352 k-points, spin-polarised): 99 s on 4 vCPUs (Intel Xeon).", "r²SCAN all-electron LAPW single point with Bader charges (3 atoms, 2,352 k-points, spin-polarised): 3.3 min on 4 vCPUs (Intel Xeon).", "Together these used 20 vCPU-minutes."]}}